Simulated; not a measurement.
{"series": "Ru in place of Si at the dislocations of Si", "what_changes": "the dislocation", "about": "These values are gathered from the members' own records, and the series may have further members that aren't given here. A pair of members is compared in the methods that have both. The methods disagree on it if two put it in opposite orders, each by more than any stated margin, and it's otherwise too close to tell if one is within that margin. Signs are counted likewise. A percentage is null where the mean size is within the margin. Agreement between methods doesn't show that they're right.", "quantities": [{"quantity": "the binding energy at the best place found, with the Fermi level at mid-gap unless a note says otherwise, in eV (positive for attraction)", "methods_and_checks": ["Plane-wave PAW DFT, on periodic arrays of dislocations 1 to 4 nm apart. r²SCAN relaxed the structures, and the other methods are single points. This kind of calculation missed its small check against measurements. In Si, r²SCAN binds neutral O 44% and neutral B 90% more strongly than measured, and neutral Au 53% more weakly, though measurements average over sites. A weaker check of sites, mostly against images of nitride alloys, passed with 9 of 10: in eight cases in GaN, AlN and diamond (four from one experiment) r²SCAN puts the solute on the observed side of the core, as its size alone would, and in GaN it picks the dislocation that gathers more Al, but not the one that gathers more Mg. Binding energies in other hosts, and the charge levels, are unchecked."], "members": [{"member": "30° Shockley partial", "r²SCAN": 0.08, "HSE06": 0.19, "dielectric-dependent r²SCAN hybrid": 0.1}, {"member": "90° Shockley partial (double period)", "note": "Its charge is −1 at the core and 0 in the perfect crystal.", "r²SCAN": 0.25, "HSE06": 0.42, "dielectric-dependent r²SCAN hybrid": 0.3}, {"member": "90° Shockley partial (single period)", "r²SCAN": 0.61, "HSE06": 0.77, "dielectric-dependent r²SCAN hybrid": 0.65}, {"member": "Frank partial of interstitial type", "r²SCAN": 0.99, "HSE06": 1.18, "dielectric-dependent r²SCAN hybrid": 1.04}, {"member": "Frank partial of vacancy type"}, {"member": "perfect 60° dislocation (glide set)", "note": "In r²SCAN the clean cell would itself take up charge at that Fermi level, so the neutral line isn't the true reference there.", "r²SCAN": 0.65, "HSE06": 0.85, "dielectric-dependent r²SCAN hybrid": 0.69}, {"member": "perfect screw dislocation (glide set)", "r²SCAN": 0.16, "HSE06": 0.31, "dielectric-dependent r²SCAN hybrid": 0.18}]}]}